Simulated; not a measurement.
{"formula": "BaMg4Ge2", "space_group": "P4_2/mnm", "property": "relaxed structure and formation energy", "method": {"name": "r²SCAN", "program": "dft", "known_error": "On alloys and other crystals with few anions or none in our tests, it missed measured formation enthalpies by 0.05 eV per atom and volumes by 1.5% on average. Its competing phases and elements may have used any of our builds. Put on one zero, their energies agreed within 0.13 meV per atom in nine of ten, but about one magnetic run in fifty ended in another state."}, "notes": ["A learned potential took the relaxation's first steps, and DFT finished it. No distortion of lower symmetry was looked for, except any that an order of spins or orbitals brings, so the crystal may be unstable against one.", "The hull is built from a list of measured and predicted phases of these elements, in the same method. Most of those were relaxed by a learned potential and then loosely by DFT, which in a few left the potential's cell as it was.", "The states at the Fermi level are averaged over about 0.1 eV.", "The formation energy is relative to bcc Ba, hcp Mg and diamond Ge.", "Our list of phases has no other structure of this formula, so none was compared."], "structure": {"cell": {"a": 8.763, "c": 4.414}, "sites": [["Ba", "2a", 0, 0, 0], ["Mg", "8i", 0.164, 0.5864, 0], ["Ge", "4f", 0.2826, 0.2826, 0]], "relaxed_in": "r²SCAN", "before_relaxation": {"source": "a calculated one from the Alexandria database", "space_group": "P4_2/mnm", "cell": {"a": 8.795, "c": 4.452}, "sites": [["Ba", "2a", 0, 0, 0], ["Mg", "8i", 0.1643, 0.5862, 0], ["Ge", "4f", 0.2832, 0.2832, 0]]}}, "values": {"formation_energy_eV_per_atom": -0.383, "energy_above_hull_meV_per_atom": 51, "cohesive_energy_eV_per_atom": 2.76, "band_gap_eV": 0.0, "states_at_fermi_level_per_eV_per_atom": 0.36, "unenhanced_sommerfeld_coefficient_mJ_per_K2_per_mol_of_atoms": 0.84, "density_g_per_cm3": 3.72, "volume_Å3_per_atom": 24.21, "magnetic_order": "none", "dimensions_of_bonding": 3, "is_polar": false, "nearest_neighbours_Å": {"Mg–Ge": 2.84, "Ba–Ge": 3.48}, "neighbours": {"Ba": "6 Ge (4 at 3.48 and 2 at 3.50 Å) and 12 Mg (8 at 3.76 and 4 at 3.90 Å)", "Mg": "3 Ge (2 at 2.84 and 1 at 2.86 Å), 6 Mg (1 at 3.09, 4 at 3.19 and 1 at 3.25 Å) and 3 Ba (2 at 3.76 and 1 at 3.90 Å)", "Ge": "6 Mg (4 at 2.84 and 2 at 2.86 Å) and 3 Ba (2 at 3.48 and 1 at 3.50 Å)"}, "lowest_mixture_of_other_formulas": [{"formula": "Ba5Mg19Ge12", "space_group": "P-62m", "share_of_atoms": 0.735, "formation_energy_eV_per_atom": -0.485, "structure_is_by_analogy": true}, {"formula": "Mg", "share_of_atoms": 0.143}, {"formula": "BaMgGe", "space_group": "P4/nmm", "share_of_atoms": 0.122, "formation_energy_eV_per_atom": -0.643, "structure_is_from": "the Materials Project"}], "energy_above_that_mixture_meV_per_atom": 51}, "notes_on_the_results": {"notes": ["The relaxed crystal is itself among the listed phases, one from Alexandria.", "No moments survive from a start with parallel spins. The first, coarse run had moments, which died in the relaxation."]}, "run_times": {"relaxation_and_ground_state": ["The learned potential PET-MAD, first guess at the structure, which DFT may not use (14 atoms): 10 s on 4 vCPUs (AMD EPYC).", "r²SCAN single point, 4 runs (14 atoms): from 10 s (90 k-points, light settings) to 21 s (252 k-points) on 4 vCPUs (AMD EPYC), summing to 70 s.", "r²SCAN relaxation (14 atoms, 108 k-points, spin-polarised, 5 steps): 17 s on 16 vCPUs (AMD EPYC).", "r²SCAN single point with band energies (14 atoms, 160 k-points, bands at 93 k-points): 14 s on 16 vCPUs (AMD EPYC).", "Together these used 14 vCPU-minutes."]}}